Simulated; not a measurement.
{"formula": "Sc6PS5", "space_group": "C2/m", "property": "Bader charges", "method": {"name": "r²SCAN, with Bader's analysis of the density", "program": "our DFT code", "known_error": "In our tests on over 100 crystals, our DFT code's and VASP's mean charges of an element differed by 0.01 e in the median, and by about 0.3 e at most, in perchlorates, where our DFT code's match a calculation with all the electrons."}, "notes": ["A Bader charge is not an oxidation state: in a salt it's usually smaller, and in an alloy it also counts how the atoms share the space.", "Our own script averages the atoms' charges, and gives any maximum of the density on a bond between two like atoms of a non-metal or metalloid to those atoms.", "Electrons between the atoms, as in an electride, count as an atom's unless the density has a maximum there."], "values": {"mean_charges_e": {"Sc": 1.65, "P": -2.03, "S": -1.57}, "mean_basin_volumes_Å3": {"Sc": 10.7, "P": 26.2, "S": 24.9}}, "structure": {"cell": {"a": 6.404, "b": 11.103, "c": 6.416, "beta": 109.43}, "sites": [["Sc", "4i", 0.2436, 0, 0.7587], ["Sc", "8j", 0.2429, 0.162, 0.2432], ["P", "2a", 0, 0, 0], ["S", "2d", 0, 0.5, 0.5], ["S", "4g", 0, 0.3333, 0], ["S", "4h", 0, 0.1686, 0.5]], "relaxed_in": "r²SCAN", "starting_structure": "a calculated one from the Alexandria database"}, "ground_state": {"method": "r²SCAN", "program": "our DFT code", "energy_above_hull_meV_per_atom": 1, "magnetic_order": "none"}, "run_times": {"this_property": ["Our DFT code, r²SCAN single point with Bader charges (12 atoms, 8×8×8 k-mesh): 16 s on 16 vCPUs (AMD EPYC)."]}}